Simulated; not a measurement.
{"formula": "Ca2CuAu3Ge4", "space_group": "P-4m2", "property": "plasma frequency and Fermi velocity", "method": {"name": "r²SCAN", "program": "The DFT code and BoltzTraP2 26.3.1", "known_error": "In our tests on 28 metals, its plasma frequencies missed the measured ones by 13% in the median and were mostly too high, most of all in the magnets Fe and FeSn, at 1.7 and 2.6 times the measured."}, "notes": ["BoltzTraP2 interpolated the bands from 654 irreducible k-points. The sums over the Fermi surface are at 300 K, without spin–orbit coupling. The plasma frequency is Drude's, unscreened. All electrons are taken to have one mean free path λ, which isn't calculated. Correlations that make electrons heavier are left out."], "values": {"plasma_frequency_eV": 5.22, "rms_fermi_velocity_1e5_m_per_s": 7.8, "resistivity_times_mean_free_path_1e-16_ohm_m2": 14.7, "lowest_plasma_frequency_eV": 4.95, "highest_plasma_frequency_eV": 5.35, "resistivity_times_mean_free_path_along_best_axis_1e-16_ohm_m2": 13.6, "resistivity_times_mean_free_path_along_worst_axis_1e-16_ohm_m2": 17.6}, "structure": {"cell": {"a": 4.253, "c": 10.93}, "sites": [["Ca", "2g", 0, 0.5, 0.2356], ["Cu", "1a", 0, 0, 0], ["Au", "1b", 0.5, 0.5, 0], ["Au", "2g", 0, 0.5, 0.6441], ["Ge", "1c", 0.5, 0.5, 0.5], ["Ge", "1d", 0, 0, 0.5], ["Ge", "2g", 0, 0.5, 0.8721]], "relaxed_in": "r²SCAN", "starting_structure": "a calculated one from the Alexandria database"}, "ground_state": {"method": "r²SCAN", "program": "dft", "energy_above_hull_meV_per_atom": 58, "magnetic_order": "none"}, "notes_on_the_results": {"notes": ["The plasma frequency is 5.35 eV in the ab plane and 4.95 along c, with a root mean square of 5.22. On their own k-mesh, these sums have 0.34 states per eV and atom at the Fermi level.", "The resistivity times λ is 13.6 × 10⁻¹⁶ Ω m² in the ab plane and 17.6 along c, with a harmonic mean of 14.7."]}, "run_times": {"this_property": ["r²SCAN single point with band energies (10 atoms, 256 k-points, bands at 50 k-points): 30 s on 4 vCPUs (AMD EPYC).", "r²SCAN single point with band energies, 6 runs (10 atoms, 256 k-points): from 15 s (bands at 105 k-points) to 40 s (bands at 320 k-points) on 16 vCPUs (AMD EPYC), summing to 3.1 min.", "BoltzTraP2, band interpolation and Boltzmann transport, 4 runs (10 atoms, 6 bands): from 8 s (50 irreducible k-points) to 10 s (654 irreducible k-points) on 4 vCPUs (AMD EPYC), summing to 36 s.", "Together these used 55 vCPU-minutes."]}}